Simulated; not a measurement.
{"material": "amorphous La₂Hf₂O₇", "defect": "B in place of Hf", "method": "These results are calculated by density functional theory, in the hybrid HSE06 unless a key names another functional. The film is modelled by 6 periodic cells, with no surface, which were chosen from 8 for a low energy and a wide gap. First the learned potential PET-MAD-S 1.6 quenched them from the melt at about 80 K/ps, with springs to keep hot anions from pairing. r²SCAN then aged each by keeping whichever of over 100 local disturbances lowered it, and r²SCAN+rVV10 relaxed it to zero stress. Plain r²SCAN then relaxed its atoms once more. Each site is a random Hf atom of a cell. The film only relaxes about the defect, and isn't melted or annealed with it, so an impurity that was there during growth may be bonded otherwise. Our plane-wave PAW DFT code relaxed each charge at fixed volume and spin, first in r²SCAN (500 eV) from distorted starts and from the neighbouring charges' structures, and then in HSE06 (450 eV) from the best of those, at Γ. Spin–orbit coupling and zero-point motion are left out. Charged cells have Kumagai and Oba's correction, and vertical levels that of Gake et al., both in our own code, with the film's dielectric constants from perturbation theory in r²SCAN, at Γ in one to three of its cells.", "known_error": "In our tests, mostly on vacancies, H and main-group guests in oxides and nitrides, a site's thermodynamic level in HSE06 moved by 0.05 eV in VASP at the same structures (root mean square), by 0.2 in a cell four times as large, and by 0.2 with 60% more starts, which moved a mean of six sites by 0.1. Most hardly moved, and a few by 1 eV or more. Those starts moved HSE06's vertical levels by 0.4 eV, and formation energies in both HSE06 and r²SCAN by 0.2, apart from two sites in Si₃N₄. Where we compared them, HSE06's gaps of such cells lay from about 1.5 eV under measured ones (SiO₂ and AlN) to about 1 over (Nb₂O₅), so whether a level near an edge is in a real film's gap isn't settled.", "check_against_measurements": "In HSE06, eleven vertical levels in amorphous oxides were 0.9 eV from measured absorption, photoemission and detrapping energies (root mean square), which misses our bar of 0.6, though an absorption also has the attraction that these leave out. The error in a change was 1.2 eV, against 2.1 for predicting none. HSE06's thermodynamic levels in two silicate glasses failed against redox potentials in melts: under 80% of pairs were in order, and changes were worse than predicting none. A melt compensates each charge and these cells don't, and the errors follow the defect's charge, by about 1 eV for each unit.", "definitions": "A level is the Fermi level at which two relaxed charges are equal in energy, whatever barrier lies between them. A vertical level keeps the atoms of its first charge, and has no attraction between electron and hole. Each method's edges are its own highest filled and lowest empty levels of the same cell with nothing added. They can be tail states, and they and the film's own traps can lie on the miscoordinated atoms that a fast quench leaves. U is the level at which a charge gains an electron less that at which it loses one. It is given only at sites where every carrier is on or beside the defect, and the spin on the B changes in both steps with no bond between anions made or broken, so its mean needn't be the difference of the mean levels. A carrier counts as spread if under about half of it lies in a sphere of 15 atoms' volume. So small a cell can't hold a shallow, hydrogen-like state. A state with no unpaired electron is spin-restricted. Each method has its own state of each charge, which is the lowest that it found, except that one with a spread carrier has to be 0.7 eV lower to count, and one with a carrier trapped elsewhere 0.5 eV. Charges that weren't tried can be lower, as the film itself can trap further carriers. A bond is any contact within 0.45 Å of the covalent radii's sum that no third atom bridges at over 80°. Formation energies have the Fermi level at the method's own valence edge, and exchange atoms with α-rhombohedral B and hcp Hf. They leave out what the glass itself gained, where undoing the defect shows a gain. If the B held all the change, its formal valence would be the charge plus 4. An atom's spin or share is that in its Voronoi cell.", "charges_tried": ["0", "−1"], "site": "4 of 6", "place_angstrom": [9.49, 1.21, 7.01], "bonds_of_the_Hf_that_was_there_in_r2scan": "O at 1.98, O at 2.05, O at 2.10, O at 2.20, O at 2.21, O at 2.22, O at 2.29 Å", "the_host_cells_atoms_by_number_of_bonds_in_r2scan": {"Hf": {"5": 1, "6": 17, "7": 2}, "La": {"6": 4, "7": 8, "8": 8}, "O": {"3": 20, "4": 45, "5": 5}}, "structure_before_relaxing_made_from_the_r2scan_host": {"lattice_angstrom": [[12.115, -0.033, -0.214], [-0.045, 11.335, 0.431], [-0.214, 0.438, 11.78]], "positions_angstrom": {"Hf1": [11.78, 10.47, 8.44], "Hf2": [11.48, 3.93, 7.73], "Hf3": [9.58, 3.86, 5.01], "Hf4": [0.79, 9.04, 11.22], "Hf5": [2.85, 4.09, 6.02], "Hf6": [7.45, 6.61, 6.14], "Hf7": [3.9, 0.92, 6.34], "Hf8": [0.33, 4.53, 2.94], "Hf9": [3.72, 2.42, 3.08], "Hf10": [0.78, 6.91, 5.06], "Hf11": [2.95, 10.09, 8.84], "Hf12": [5.0, 4.72, 8.55], "Hf13": [10.8, 7.06, 7.2], "Hf14": [3.25, 10.85, 0.73], "Hf15": [1.59, 2.28, 0.96], "Hf16": [5.7, 8.06, 9.37], "Hf17": [6.61, 2.56, 7.28], "Hf18": [8.45, 10.87, 1.61], "Hf19": [7.06, 6.31, 0.39], "La20": [6.86, 10.0, 6.96], "La21": [9.32, 9.34, 10.6], "La22": [10.02, 10.01, 4.84], "La23": [6.19, 8.54, 3.3], "La24": [4.07, 7.78, 6.28], "La25": [6.25, 0.02, 9.93], "La26": [6.33, 4.81, 3.33], "La27": [10.46, 1.84, 10.33], "La28": [0.29, 1.5, 4.88], "La29": [9.88, 6.97, 2.95], "La30": [3.67, 7.39, 0.85], "La31": [7.24, 1.2, 3.9], "La32": [8.31, 4.99, 9.38], "La33": [9.49, 2.85, 1.51], "La34": [5.47, 3.1, 11.91], "La35": [1.91, 6.31, 9.0], "La36": [11.8, 10.57, 1.74], "La37": [2.81, 10.19, 4.06], "La38": [11.21, 5.88, 11.34], "La39": [2.29, 2.3, 9.07], "O40": [7.58, 1.0, 8.11], "O41": [5.24, 6.16, 1.79], "O42": [2.29, 2.12, 6.02], "O43": [8.21, 2.67, 5.99], "O44": [6.75, 4.71, 7.19], "O45": [4.05, 3.92, 4.35], "O46": [6.97, 4.8, 12.55], "O47": [9.63, 3.07, 8.34], "O48": [9.87, 9.27, 2.55], "O49": [8.52, 11.35, 6.06], "O50": [7.59, 1.73, 12.24], "O51": [6.16, 7.61, 7.41], "O52": [1.59, 9.38, 1.24], "O53": [10.88, 2.55, 6.19], "O54": [3.54, 2.99, 1.12], "O55": [4.48, 3.05, 7.15], "O56": [9.78, 11.3, 12.07], "O57": [3.11, 10.34, 6.75], "O58": [7.2, 10.55, 3.19], "O59": [10.81, 5.15, 6.13], "O60": [11.02, 7.76, 5.17], "O61": [11.36, 5.74, 8.77], "O62": [7.73, 6.93, 2.14], "O63": [3.67, 7.91, 8.76], "O64": [8.89, 6.51, 7.61], "O65": [11.16, 8.19, 11.64], "O66": [5.08, 9.94, 8.79], "O67": [8.05, 8.41, 5.41], "O68": [10.08, 0.16, 8.59], "O69": [0.92, 4.24, 1.02], "O70": [11.79, 10.57, 10.49], "O71": [5.17, 9.45, 5.15], "O72": [1.14, 8.99, 9.14], "O73": [6.03, 5.98, 9.76], "O74": [3.68, 5.57, 7.15], "O75": [4.15, 9.44, 2.09], "O76": [1.37, 4.11, 7.54], "O77": [9.55, 0.65, 2.72], "O78": [3.93, 0.82, 4.26], "O79": [6.22, 3.16, 9.29], "O80": [11.11, 11.31, 6.64], "O81": [1.38, 11.53, 8.6], "O82": [5.44, 8.06, 11.37], "O83": [8.5, 6.93, 11.04], "O84": [0.31, 10.76, 4.24], "O85": [9.7, 4.05, 11.02], "O86": [10.61, 5.0, 1.75], "O87": [2.54, 0.59, 1.94], "O88": [2.93, 9.93, 10.95], "O89": [0.16, 6.55, 3.17], "O90": [1.44, 4.99, 4.81], "O91": [0.82, 7.02, 7.06], "O92": [1.57, 7.12, 11.24], "O93": [8.52, 5.58, 4.7], "O94": [7.6, 9.7, 0.21], "O95": [7.38, 9.25, 9.27], "O96": [3.92, 0.7, 8.39], "O97": [11.09, 3.34, 3.69], "O98": [11.78, 1.6, 0.8], "O99": [5.69, 2.5, 2.6], "O100": [1.88, 1.43, 11.23], "O101": [4.89, 11.77, 0.14], "O102": [10.6, 8.78, 8.16], "O103": [5.83, 6.6, 4.84], "O104": [2.37, 7.94, 4.63], "O105": [1.59, 2.78, 3.08], "O106": [3.48, 4.38, 9.75], "O107": [12.21, 2.99, 9.39], "O108": [5.9, 1.05, 6.05], "O109": [8.31, 3.3, 3.45], "B110": [9.49, 1.21, 7.01]}}, "gap_in_hse06_ev": 5.4, "gap_in_r2scan_ev": 4.3, "levels": [{"charges": "0/−1", "above_valence_edge_in_hse06_ev": 0.95, "below_conduction_edge_in_hse06_ev": 4.46, "above_valence_edge_in_r2scan_ev": 0.3, "notes_on_hse06": ["Here a carrier lies mainly on the film's atoms beyond the defect's first neighbours at charge 0, in a trap that the film has anyway or that the defect made."]}], "states_in_hse06": [{"charge": "0", "unpaired_electrons": 1, "carriers": "some trapped elsewhere in the film", "lowest_of_the_charges_tried_at_fermi_levels": "below 0.95 eV", "formation_energy_in_r2scan_ev": 5.78, "bonds_of_the_added_B": "O at 1.35, O at 1.36, O at 1.41 Å", "atoms_with_most_spin": [{"atom": "O84", "spin": 0.7, "from_the_added_atom_angstrom": 5.5, "bonds": "La at 2.46, La at 2.49, La at 2.61, La at 2.98 Å"}, {"atom": "O80", "spin": 0.27, "from_the_added_atom_angstrom": 3.4, "bonds": "Hf at 2.08, La at 2.35, La at 2.38 Å"}], "unpaired_electrons_tried_in_either_method": [1], "starts": {"HSE06": 3, "r²SCAN": 10}, "largest_force_ev_per_angstrom": 0.029, "relaxed_positions_of_atoms_that_moved_over_0.15_angstrom": {"Hf1": [11.87, 10.44, 8.17], "Hf2": [11.36, 3.83, 7.64], "Hf4": [0.79, 9.12, 11.08], "Hf7": [4.1, 1.14, 6.47], "Hf9": [3.69, 2.5, 3.26], "Hf10": [0.76, 7.07, 5.02], "Hf12": [4.97, 4.5, 8.51], "Hf17": [7.38, 2.63, 7.55], "Hf18": [8.45, 10.85, 1.77], "Hf19": [6.98, 6.51, 0.45], "La20": [6.6, 9.98, 6.87], "La21": [9.43, 9.21, 10.42], "La22": [9.82, 10.0, 4.87], "La23": [6.29, 8.64, 3.2], "La24": [4.13, 7.55, 6.11], "La25": [6.17, -0.24, 10.17], "La27": [10.19, 1.78, 10.16], "La31": [7.0, 1.41, 4.07], "La32": [8.22, 5.16, 9.54], "La33": [9.66, 2.76, 1.54], "La37": [3.06, 10.33, 4.24], "O40": [7.95, 0.74, 8.43], "O41": [5.26, 6.53, 1.92], "O42": [2.48, 2.1, 5.48], "O43": [8.21, 2.61, 5.76], "O45": [4.04, 4.11, 4.37], "O46": [6.69, 5.02, 12.43], "O47": [9.21, 3.3, 8.31], "O49": [8.64, 11.1, 6.78], "O50": [7.59, 1.74, 12.51], "O52": [1.5, 9.48, 1.1], "O55": [4.07, 3.04, 7.27], "O56": [9.55, 11.19, 11.96], "O57": [3.38, 10.53, 6.74], "O58": [7.51, 10.66, 3.64], "O63": [3.64, 7.98, 8.57], "O65": [11.21, 8.15, 11.47], "O68": [10.19, 0.24, 8.14], "O70": [11.68, 10.55, 10.27], "O72": [1.2, 9.07, 9.01], "O73": [5.93, 5.98, 9.59], "O76": [1.25, 3.95, 7.44], "O77": [9.95, 0.53, 2.62], "O78": [4.51, 0.95, 4.32], "O80": [11.62, 10.81, 6.15], "O81": [1.4, 11.6, 8.41], "O82": [5.28, 8.06, 11.29], "O84": [0.48, 10.71, 4.24], "O94": [7.2, 9.6, 0.85], "O95": [7.31, 9.16, 9.48], "O98": [11.8, 1.54, 0.64], "O99": [5.67, 2.68, 2.67], "O104": [2.36, 8.12, 4.68], "O107": [11.97, 2.74, 9.22], "O108": [6.11, 1.21, 6.47], "B110": [8.96, 0.25, 7.59]}}, {"charge": "−1", "unpaired_electrons": 0, "lowest_of_the_charges_tried_at_fermi_levels": "above 0.95 eV", "formation_energy_in_r2scan_ev": 6.08, "correction_included_in_hse06_ev": 0.31, "bonds_of_the_added_B": "O at 1.35, O at 1.36, O at 1.41 Å", "unpaired_electrons_tried_in_either_method": [0], "starts": {"HSE06": 1, "r²SCAN": 8}, "largest_force_ev_per_angstrom": 0.04, "relaxed_positions_of_atoms_that_moved_over_0.15_angstrom": {"Hf1": [11.84, 10.43, 8.22], "Hf2": [11.37, 3.79, 7.64], "Hf4": [0.83, 9.13, 11.1], "Hf7": [4.08, 1.14, 6.43], "Hf12": [4.98, 4.5, 8.48], "Hf17": [7.38, 2.62, 7.52], "Hf18": [8.47, 10.85, 1.82], "Hf19": [7.02, 6.52, 0.43], "La20": [6.49, 10.01, 6.75], "La21": [9.47, 9.22, 10.45], "La22": [9.82, 10.0, 4.94], "La23": [6.29, 8.64, 3.17], "La24": [4.1, 7.54, 6.09], "La25": [6.23, -0.28, 10.18], "La27": [10.22, 1.74, 10.19], "La31": [7.01, 1.44, 4.03], "La32": [8.24, 5.12, 9.53], "La33": [9.68, 2.75, 1.55], "La37": [2.98, 10.34, 4.17], "O40": [7.85, 0.74, 8.46], "O41": [5.28, 6.54, 1.93], "O42": [2.39, 2.07, 5.6], "O43": [8.25, 2.58, 5.75], "O46": [6.69, 5.03, 12.38], "O47": [9.21, 3.26, 8.3], "O49": [8.58, 11.03, 6.85], "O50": [7.59, 1.75, 12.6], "O52": [1.58, 9.49, 1.12], "O55": [4.09, 3.05, 7.26], "O56": [9.48, 11.19, 11.95], "O57": [3.41, 10.51, 6.72], "O58": [7.5, 10.66, 3.7], "O63": [3.65, 7.97, 8.56], "O68": [10.05, 0.05, 8.31], "O70": [11.72, 10.58, 10.35], "O71": [5.11, 9.34, 4.98], "O73": [5.96, 5.98, 9.54], "O77": [9.94, 0.53, 2.68], "O78": [4.47, 0.96, 4.3], "O80": [11.46, 10.86, 6.32], "O81": [1.41, 11.55, 8.44], "O82": [5.28, 8.02, 11.28], "O84": [0.61, 10.82, 4.0], "O87": [2.76, 0.71, 2.01], "O94": [7.18, 9.58, 0.95], "O95": [7.32, 9.12, 9.62], "O98": [11.83, 1.52, 0.64], "O99": [5.68, 2.7, 2.6], "O102": [10.67, 8.68, 8.31], "O104": [2.32, 8.11, 4.68], "O107": [11.98, 2.64, 9.16], "O108": [6.1, 1.23, 6.42], "B110": [8.86, 0.15, 7.67]}}]}